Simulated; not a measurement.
{"material": "AlN with Sc on 41.7% of the cation sites, with the dopants filling whole columns along c, stress-free", "series": ["AlN with 20 Sc on cation sites, in a cell of 48 formula units, stress-free: the dopants' arrangement changes", "AlN with n Sc on cation sites, in a cell of 48 formula units, with the dopants filling whole columns along c, stress-free: the number n changes"], "method": "Plane-wave PAW DFT in our DFT code, with static nuclei, in a neutral periodic cell of 48 formula units, Al28Sc20N48. Structures were searched with the learned potential PET-MAD, which also proposed the steps, and relaxed on r²SCAN+rVV10's forces at the k-point (¼, ¼, ¼). Values in r²SCAN, PBEsol and LDA are each relaxed again in that functional, on its own lattice, and HSE06's are single points on the r²SCAN+rVV10 structures. Energies, gaps and charges are taken on four k-points that include Γ, after a search for lower electronic states, which also tries spin in the main method, and in the others if the gap is narrow. A gap is between the last filled and the first empty level there, a defect's included. The smooth cutoff is centred at 570 eV, or 510 eV in HSE06. The cell's size and c/a are free, and it keeps its hexagonal or cubic shape. Coordinations are Hoppe's effective ones, with their weighted bond lengths. The layered structure is the wurtzite's own cell, relaxed with each column's mean buckling held at zero, so it needn't be a minimum. Rock salt and zinc blende have a quasi-random arrangement of their own. Two cells' levels are lined up by the mean electrostatic potential at their N atoms. There is no vibrational, surface or interface energy.", "known_errors": ["The checks against measurements give mean differences, for r²SCAN+rVV10 unless another method is named. Our marks were set beforehand. A value's is in brackets, and changes between compositions or stresses have to be within 50% of their size, with 80% going the right way.", "The lattice constant a, against AlScN and GaScN films: 0.8% off on 13 values (mark 1%); the changes are 31% off; 9 of 9 go the right way. This met our marks.", "The ratio c/a, against AlScN, AlBN, GaScN and ZnMgO films: 0.9% off on 20 values (mark 1.5%); the changes are 33% off; 12 of 12 go the right way. This met our marks.", "The HSE06 gap, against AlScN, AlBN, AlYN and ZnMgO films: 12% off on 13 values (mark 10%); the changes are 39% off; 7 of 8 go the right way. This missed our marks.", "The dopant's share past which rock salt is lower than wurtzite, against where it first appears in films: 33% off on 4 values (mark 25%). This missed our marks. It's 49% against 35 to 40% in AlScN, 37% against 58% in ZnMgO, and 19% against 30% in AlCrN.", "Other dopants weren't checked, nor the effects of vacancies or strain.", "VASP's r²SCAN+rVV10 differs by 1% on 7 energies (of 339 meV per formula unit on average).", "In undoped crystals, on 33 energies (of 350 meV per formula unit on average), the differences from the RPA are 3% for r²SCAN+rVV10, 5% for r²SCAN, 9% for PBEsol, 6% for LDA and 4% for HSE06.", "A doped cell's stress-free phases are searched twice, the second time harder. So a lower form may remain.", "Another quasi-random arrangement of the dopants changed 36 energies between phases by 5% on average, and 27 meV per formula unit at most."], "energy_over_the_wurtzite_phase_meV_per_formula_unit": {"layered hexagonal (held flat)": {"r²SCAN+rVV10": 73.7, "r²SCAN": 83.8, "PBEsol": 38.3, "LDA": 30.2, "HSE06": 70.0, "methods_agree_on_the_sign": "yes"}, "rock salt": {"r²SCAN+rVV10": 81.0, "r²SCAN": 127.0, "PBEsol": 7.6, "LDA": -16.8, "HSE06": 92.0, "methods_agree_on_the_sign": "no"}, "zinc blende": {"r²SCAN+rVV10": 156.6, "r²SCAN": 154.0, "PBEsol": 147.2, "LDA": 154.1, "HSE06": 158.4, "methods_agree_on_the_sign": "yes"}}, "lowest_of_these": {"r²SCAN+rVV10": "wurtzite", "r²SCAN": "wurtzite", "PBEsol": "wurtzite", "LDA": "rock salt", "HSE06": "wurtzite"}, "changes": {"from": "AlN with Sc on 41.7% of the cation sites, stress-free", "the wurtzite phase's own energy, in meV per formula unit": {"r²SCAN+rVV10": -41.0, "r²SCAN": -40.7, "PBEsol": -34.1, "LDA": -34.9, "HSE06": -39.9, "methods_agree_on_the_sign": "yes"}, "the layered hexagonal (held flat) phase's energy over the wurtzite phase's, in meV per formula unit": {"r²SCAN+rVV10": 36.5, "r²SCAN": 36.1, "PBEsol": 32.0, "LDA": 34.2, "HSE06": 33.6, "methods_agree_on_the_sign": "yes"}, "the rock salt phase's energy over the wurtzite phase's, in meV per formula unit": {"r²SCAN+rVV10": 41.0, "r²SCAN": 40.6, "PBEsol": 34.2, "LDA": 34.9, "HSE06": 39.9, "methods_agree_on_the_sign": "yes"}, "the zinc blende phase's energy over the wurtzite phase's, in meV per formula unit": {"r²SCAN+rVV10": 41.0, "r²SCAN": 40.7, "PBEsol": 34.2, "LDA": 34.9, "HSE06": 39.9, "methods_agree_on_the_sign": "yes"}, "the wurtzite phase's gap, in eV": {"r²SCAN+rVV10": -0.23, "r²SCAN": -0.24, "PBEsol": -0.18, "LDA": -0.13, "HSE06": -0.25, "methods_agree_on_the_sign": "yes"}, "the wurtzite phase's last filled and first empty levels, in eV": {"HSE06": [0.04, -0.22]}}, "phases": {"wurtzite": {"search": "PET-MAD relaxed 51 starts, of which 51 kept this phase, and r²SCAN+rVV10 refined 2.", "r²SCAN+rVV10": {"a_A": 3.309, "c_A": 4.959, "c_over_a": 1.499, "mean_u": 0.4025, "least_and_most_buckling_of_a_column_A": [0.32, 0.61], "volume_per_cation_site_A3": 23.51, "by_element": {"Al": {"coordination": 4.0, "bond_A": 1.902, "bader_charge_e": 2.49}, "Sc": {"coordination": 4.0, "bond_A": 2.091, "bader_charge_e": 1.89}, "N": {"coordination": 3.8, "bond_A": 1.959, "bader_charge_e": -2.24}}}, "r²SCAN": {"a_A": 3.31, "c_A": 4.984}, "PBEsol": {"a_A": 3.317, "c_A": 4.924}, "LDA": {"a_A": 3.297, "c_A": 4.851}, "gap_eV": {"r²SCAN+rVV10": 3.33, "r²SCAN": 3.4, "PBEsol": 2.83, "LDA": 2.7, "HSE06": 4.18}}, "layered hexagonal (held flat)": {"r²SCAN+rVV10": {"a_A": 3.45, "c_A": 4.352, "c_over_a": 1.261, "mean_u": 0.5, "least_and_most_buckling_of_a_column_A": [0.0, 0.0], "volume_per_cation_site_A3": 22.43, "by_element": {"Al": {"coordination": 4.3, "bond_A": 1.972, "bader_charge_e": 2.51}, "Sc": {"coordination": 4.9, "bond_A": 2.121, "bader_charge_e": 1.89}, "N": {"coordination": 4.5, "bond_A": 2.028, "bader_charge_e": -2.25}}}, "r²SCAN": {"a_A": 3.455, "c_A": 4.359}, "PBEsol": {"a_A": 3.454, "c_A": 4.337}, "LDA": {"a_A": 3.427, "c_A": 4.297}, "gap_eV": {"r²SCAN+rVV10": 1.5, "r²SCAN": 1.52, "PBEsol": 1.11, "LDA": 1.04, "HSE06": 2.3}, "last_filled_and_first_empty_levels'_shifts_from_the_wurtzite_phase_eV": {"HSE06": [1.35, -0.53]}}, "rock salt": {"search": "PET-MAD relaxed 51 starts, of which 51 kept this phase, and r²SCAN+rVV10 refined 2.", "r²SCAN+rVV10": {"a_A": 4.253, "volume_per_cation_site_A3": 19.23, "by_element": {"Al": {"coordination": 5.8, "bond_A": 2.081, "bader_charge_e": 2.52}, "Sc": {"coordination": 5.9, "bond_A": 2.171, "bader_charge_e": 1.89}, "N": {"coordination": 5.8, "bond_A": 2.114, "bader_charge_e": -2.26}}}, "r²SCAN": {"a_A": 4.259}, "PBEsol": {"a_A": 4.249}, "LDA": {"a_A": 4.213}, "gap_eV": {"r²SCAN+rVV10": 1.45, "r²SCAN": 1.47, "PBEsol": 0.97, "LDA": 0.89, "HSE06": 2.21}, "last_filled_and_first_empty_levels'_shifts_from_the_wurtzite_phase_eV": {"HSE06": [1.1, -0.87]}}, "zinc blende": {"search": "PET-MAD relaxed 51 starts, of which 51 kept this phase, and r²SCAN+rVV10 refined 2.", "r²SCAN+rVV10": {"a_A": 4.572, "volume_per_cation_site_A3": 23.9, "by_element": {"Al": {"coordination": 4.0, "bond_A": 1.915, "bader_charge_e": 2.48}, "Sc": {"coordination": 4.0, "bond_A": 2.077, "bader_charge_e": 1.86}, "N": {"coordination": 3.8, "bond_A": 1.965, "bader_charge_e": -2.22}}}, "r²SCAN": {"a_A": 4.579}, "PBEsol": {"a_A": 4.572}, "LDA": {"a_A": 4.534}, "gap_eV": {"r²SCAN+rVV10": 3.17, "r²SCAN": 3.2, "PBEsol": 2.72, "LDA": 2.71, "HSE06": 3.94}, "last_filled_and_first_empty_levels'_shifts_from_the_wurtzite_phase_eV": {"HSE06": [-0.24, -0.48]}}}, "r²SCAN+rVV10_structure_of_the_wurtzite_phase": {"cell_A": [[9.926, 0.0, 0.0], [0.0, 11.462, 0.0], [0.0, 0.0, 9.918]], "fractional_positions": {"Al": "0.9981 0.0044 0.0031; 0.1469 0.2533 0.0023; 0.9934 0.1638 0.2529; 0.1527 0.4167 0.2525; 0.9981 0.0044 0.5031; 0.1469 0.2533 0.5023; 0.9934 0.1638 0.7529; 0.1527 0.4167 0.7525; 0.9941 0.4994 0.0027; 0.9980 0.6684 0.2523; 0.1585 0.9212 0.2542; 0.9941 0.4994 0.5027; 0.9980 0.6684 0.7523; 0.1585 0.9212 0.7542; 0.5050 0.7506 0.0044; 0.5021 0.9170 0.2540; 0.5050 0.7506 0.5044; 0.5021 0.9170 0.7540; 0.8371 0.2457 0.0041; 0.6771 0.1569 0.2537; 0.8371 0.2457 0.5041; 0.6771 0.1569 0.7537; 0.6763 0.5048 0.0054; 0.8401 0.7494 0.0029; 0.8463 0.9165 0.2528; 0.6763 0.5048 0.5054; 0.8401 0.7494 0.5029; 0.8463 0.9165 0.7528", "Sc": "0.1539 0.7536 0.9955; 0.1539 0.7536 0.4955; 0.3302 0.9986 0.9946; 0.5098 0.2471 0.9953; 0.3208 0.1723 0.2438; 0.5075 0.4160 0.2465; 0.3302 0.9986 0.4946; 0.5098 0.2471 0.4953; 0.3208 0.1723 0.7438; 0.5075 0.4160 0.7465; 0.3249 0.4937 0.9946; 0.3321 0.6714 0.2447; 0.3249 0.4937 0.4946; 0.3321 0.6714 0.7447; 0.6775 0.9914 0.9952; 0.8418 0.4109 0.2457; 0.6775 0.9914 0.4952; 0.8418 0.4109 0.7457; 0.6758 0.6768 0.2467; 0.6758 0.6768 0.7467", "N": "0.0014 0.0046 0.1950; 0.1389 0.2588 0.1935; 0.9946 0.1646 0.4447; 0.1422 0.4105 0.4422; 0.0014 0.0046 0.6950; 0.1389 0.2588 0.6935; 0.9946 0.1646 0.9447; 0.1422 0.4105 0.9422; 0.0096 0.5119 0.1918; 0.1531 0.7596 0.2123; 0.9839 0.6554 0.4415; 0.1514 0.9268 0.4438; 0.0096 0.5119 0.6918; 0.1531 0.7596 0.7123; 0.9839 0.6554 0.9415; 0.1514 0.9268 0.9438; 0.3309 0.9916 0.2124; 0.5146 0.2371 0.2111; 0.3157 0.1798 0.4614; 0.5158 0.4244 0.4617; 0.3309 0.9916 0.7124; 0.5146 0.2371 0.7111; 0.3157 0.1798 0.9614; 0.5158 0.4244 0.9616; 0.3195 0.4892 0.2114; 0.5025 0.7629 0.1933; 0.3404 0.6722 0.4624; 0.5026 0.9058 0.4433; 0.3195 0.4892 0.7114; 0.5025 0.7629 0.6933; 0.3404 0.6722 0.9624; 0.5026 0.9058 0.9433; 0.6734 0.9930 0.2128; 0.8328 0.2330 0.1935; 0.6854 0.1649 0.4431; 0.8339 0.4125 0.4639; 0.6734 0.9930 0.7128; 0.8328 0.2330 0.6935; 0.6854 0.1649 0.9431; 0.8339 0.4125 0.9639; 0.6762 0.5051 0.1958; 0.8522 0.7605 0.1918; 0.6723 0.6704 0.4635; 0.8540 0.9069 0.4434; 0.6762 0.5051 0.6958; 0.8522 0.7605 0.6918; 0.6723 0.6704 0.9635; 0.8540 0.9069 0.9434"}}, "run_times": ["one phase's search with PET-MAD, and its r²SCAN+rVV10 relaxations in our DFT code, 4 runs (96 atoms): 111 to 258 s each on 8 vCPUs (AMD EPYC).", "one phase's search with PET-MAD, and its r²SCAN+rVV10 relaxations in our DFT code, 2 runs (96 atoms): 145 to 154 s each on 4 vCPUs (AMD EPYC).", "one route's r²SCAN+rVV10 relaxations and elastic bands in our DFT code, with starts and steps from PET-MAD (96 atoms): 383 s on 8 vCPUs (AMD EPYC).", "r²SCAN+rVV10 single points in our DFT code, with a search for lower electronic states and Bader charges (96 atoms): 642 s on 8 vCPUs (Intel Xeon).", "the phases, bands and saddle relaxed again in r²SCAN, in our DFT code, with steps from PET-MAD (96 atoms): 503 s on 8 vCPUs (AMD EPYC).", "r²SCAN single points in our DFT code, with a search for lower electronic states (96 atoms): 266 s on 8 vCPUs (Intel Xeon).", "the phases, bands and saddle relaxed again in PBEsol, in our DFT code, with steps from PET-MAD (96 atoms): 377 s on 8 vCPUs (Intel Xeon).", "PBEsol single points in our DFT code, with a search for lower electronic states (96 atoms): 116 s on 8 vCPUs (Intel Xeon).", "the phases, bands and saddle relaxed again in LDA, in our DFT code, with steps from PET-MAD (96 atoms): 811 s on 8 vCPUs (Intel Xeon).", "LDA single points in our DFT code, with a search for lower electronic states (96 atoms): 123 s on 8 vCPUs (Intel Xeon).", "HSE06 single points in our DFT code, with a search for lower electronic states (96 atoms): 1,106 s on 16 vCPUs (Intel Xeon)."]}